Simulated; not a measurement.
{"fragment": "Ti", "formula": "Ti", "face": "Al₃Ti(110)", "about": "Part of a network of reactions for the thermal atomic layer deposition of Al3Ti on itself. The slab was cut from the crystal at rev-vdW-DF2's lattice (a = 3.833, c = 8.610 Å), and is 8.1 Å thick, with its lowest 57% of atoms held and Al outermost. In rev-vdW-DF2 it had the lowest surface energy of 23 endings of 9 low-index faces that aren't polar, each in its smallest cell, at chemical potentials midway between those of the film's equilibria with its two neighbouring solids. In rev-vdW-DF2's tests of this slab with Cl, CO and an adatom, a finer k-mesh than the energies' moved an energy of adsorption by up to 0.03 eV (1.9%), a wider cell (where the site was the same) by 0.007 eV (0.5%), and more held layers by 0.07 eV (4.5%), where the percentages are of those energies' mean size.", "method": "Plane-wave PAW DFT. rev-vdW-DF2 made the structures and vibrations, from starts that learned potentials proposed, and r²SCAN+rVV10, optB88-vdW and RPBE are single points on those structures. optB88-vdW is close kin to rev-vdW-DF2, so their agreement shows little, and RPBE has no dispersion, so it binds large fragments too weakly. A star marks what is adsorbed. Each fragment is alone in its cell on a clean face, where a film that grows is crowded and rough. Energies are electronic, with no zero-point energy unless they say so. The slab is Al66Ti18, with its lowest 48 atoms held, in a cell of 1.40 nm² by 22.5 Å, with a dipole correction. Its k-mesh is 2×2 shifted for structures and 3×3 shifted for energies, which are extrapolated from a Gaussian smearing of 0.2 eV. Each energy had a search for lower electronic states. rev-vdW-DF2's also tested for a magnet, and the other methods have spin only where it found one. Free molecules and solids were relaxed in rev-vdW-DF2 too, in cells and meshes of their own, and each method has one cutoff for them and the slab. Atoms count as bonded within 1.22 times the sum of their covalent radii plus 0.1 Å, and hollows of different stacking aren't told apart. Wavenumbers are with the slab held still, so by the reduced mass the stretch of a bond to one of its atoms is too low, by up to about half where that atom is much the lighter.", "search": "The learned potential PET-MAD relaxed 32 starts, which were made by docking it at random sites. Another learned potential relaxed 48 more starts. DFT relaxed 2 of the proposed structures.", "known_errors": ["Against 9 binding energies of H, O and small molecules on Ru, Rh and Ir, derived from measurements, the mean absolute error was 0.33 eV (29% of the mean size) in rev-vdW-DF2, 0.49 (43%) in r²SCAN+rVV10, 0.33 (29%) in optB88-vdW and 0.29 (25%) in RPBE. In rev-vdW-DF2, all of them were too strong. RPBE's error is mostly that of NH₃ and two alkanes, which it binds too weakly or not at all. In rev-vdW-DF2, 7 differences between them of over 0.2 eV (0.61 on average) were 25% off, and 100% had the right sign. So rev-vdW-DF2 missed our pass mark (0.2 eV and 25%, with differences under 50% off and 85% right in sign). Trends between faces are barely tested. No measured case had a halogen, a precursor or a large ligand, or was on Mo or a compound.", "A random 75 early fragments were searched again, about three times as hard and from another seed. In rev-vdW-DF2 that found a state over 0.1 eV lower (3% of a mean formation energy) in 6 of them, by at most 0.8 eV. The larger ones among them had had about 50 to 65 starts on PET-MAD, where later ones have 112."], "formation_energy_eV": {"reaction": "Ti(solid) → Ti*", "rev-vdW-DF2": 0.8, "r²SCAN+rVV10": 0.58, "optB88-vdW": 0.79, "RPBE": 0.67, "range": "0.22 eV, 31% of their mean size (0.22 eV without RPBE)", "signs": "agree"}, "in_rev-vdW-DF2": {"bonded": "Ti to 4 Al and 1 Ti", "bonds_to_the_slab_Å": {"Ti1–Ti(s)": [2.4], "Ti1–Al(s)": [2.77, 2.78, 2.78, 2.78]}, "bader_charge_e": 0.53, "work_function_eV": {"clean": 4.3, "with_it": 4.09}, "d_band_centre_of_the_bonded_atoms_when_clean_eV": 1.23, "moment_of_the_cell_μB": 1.4, "largest_move_of_a_slab_atom_Å": 0.12, "wavenumbers_cm-1": "110 179 187", "poses_and_their_eV_above_it_on_the_structures_mesh": [["Ti to 4 Al and 1 Ti", 0.0], ["Ti to 5 Al", 0.2]], "structure_Å": "Ti1 0.00 0.00 1.00; Ti(s) 0.00 0.00 -1.40; Al(s) 1.36 2.23 0.07; Al(s) -1.36 -2.23 0.07; Al(s) -1.36 2.23 0.07; Al(s) 1.36 -2.23 0.07"}, "run_times": ["a search for a fragment's poses with the learned potential PET-MAD (85 atoms): 118 s on 16 vCPUs (Intel Xeon).", "relaxations with a learned potential, and not DFT (85 atoms): 4 s on one shared H100.", "rev-vdW-DF2 relaxation of a slab, 3 runs (84 to 85 atoms): 22 to 94 s each on 16 vCPUs (AMD EPYC).", "rev-vdW-DF2 single point on a slab, with a search for lower electronic states, 3 runs (84 to 85 atoms): 23 to 285 s each on 16 vCPUs (AMD EPYC).", "r²SCAN+rVV10 single point on a slab, with a search for lower electronic states, 2 runs (84 to 85 atoms): 110 to 756 s each on 16 vCPUs (AMD EPYC).", "optB88-vdW single point on a slab, with a search for lower electronic states, 2 runs (84 to 85 atoms): 43 to 251 s each on 16 vCPUs (AMD EPYC).", "RPBE single point on a slab, with a search for lower electronic states, 2 runs (84 to 85 atoms): 31 to 335 s each on 16 vCPUs (AMD EPYC, Intel Xeon).", "rev-vdW-DF2 force constants of an adsorbate by finite differences in the DFT code (85 atoms): 428 s on 16 vCPUs (Intel Xeon)."]}